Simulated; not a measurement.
{"material": "amorphous Hf₆₇Ti₂₃Nb₁₀ oxide", "nominal_atomic_percent": {"Hf": 21.97, "Nb": 3.28, "O": 67.21, "Ti": 7.54}, "how_its_cells_were_made": "The learned potential PET-MAD-S 1.6 cooled 6 melts of about 99 atoms (starting temperature 3900 to 4500 K) at 85 to 270 K/ps, with its pressure corrected to DFT's, to 45% of their starting temperature, and then to 300 K in a few ps. VASP, in r²SCAN+rVV10 without spin, then relaxed each glass's atoms and volume at 0 K. Springs kept the hot anions from pairing. So fast a quench leaves more disorder than a real glass has, and the composition may really crystallise or unmix.", "cells": 6, "density": {"method": "The volume that VASP's r²SCAN+rVV10 gave after the learned potential's quench.", "known_error": "It was 4% from the measured density (root mean square) in 45 oxide glasses and dense films.", "g_per_cm3": 7.68}, "thermal_conductivity": {"method": "Calculated by the harmonic theory of Allen and Feldman, in r²SCAN+rVV10 without spin, by our plane-wave PAW DFT code. That relaxed each cell's atoms again at its volume, to 0.003 eV/Å, and found its force constants by perturbation theory, at 500 eV and Γ. They were interpolated to 4×4×4 wavevectors, with the long-ranged forces of the Born charges. A mode's diffusivity sums its couplings to the others by the heat flux, and we gave that sum's delta function a Gaussian's standard deviation of 1.1 to 1.2 meV, which is four spacings of the lower half of the modes. The modes have Bose–Einstein statistics, and the structure is frozen at every temperature. Anharmonicity, the long free paths of sound waves, any electrons' heat and a film's interfaces are left out.", "known_error": "It usually reads low, and it failed its check on films. For about 55 bulk oxide glasses at room temperature, it gave a median 0.8 of the measured value, and 0.65 to 1.1 for eight in ten. About a quarter of those were measured as diffusivities, which we multiplied by our own heat capacities. For 19 oxide and nitride films the median was 0.8 too, but that range was 0.5 to 1.6, and it predicted the changes between one laboratory's films no better than assuming none. In–Zn and In–Ga–Zn oxides read 0.45 to 0.75, and no oxide of Hf or Zr could be checked. Other temperatures are nearly unchecked, and the cold values can be much lower still, as Si₃N₄'s was at 100 K.", "numerical_tests": "In tests on three to fourteen oxide cells each, other k-points, a higher cutoff or HSE06 moved the value at 300 K by under 2%. Twice the atoms moved Al₂O₃'s by 2%, and SiO₂'s by −1 ± 8%. VASP's force constants, with our own sum, agreed within 3% in two cells.", "cautions": ["Some of these results are doubtful; see the notes after them."], "at_300_k_w_per_m_k": 0.852, "its_standard_error_over_the_cells": 0.009, "by_cell_at_300_k_w_per_m_k": {"1": 0.881, "2": 0.871, "3": 0.844, "4": 0.825, "5": 0.863, "6": 0.828}, "thermal_diffusivity_at_300_k_mm2_per_s": 0.337, "by_temperature_w_per_m_k": {"100 K": 0.403, "150 K": 0.565, "200 K": 0.691, "250 K": 0.784, "300 K": 0.852, "400 K": 0.938, "500 K": 0.987, "600 K": 1.02}, "notes_on_the_results": {"cautions": ["In cells 3 and 5, some interpolated modes away from Γ are imaginary, and are left out."]}}, "minimum_thermal_conductivity": {"method": "Cahill and Pohl's formula, for comparison, with the speeds of sound from Voigt's averages of VASP's r²SCAN+rVV10 elastic constants. For those a learned potential proposed how the ions follow a strain.", "known_error": "For about 75 oxides and nitrides, the value at 300 K was a median 1.0 times the measured one, and 0.7 to 1.6 for eight in ten. Such cells' Young's moduli average about a fifth under the measured ones, so the speeds are probably a tenth low.", "longitudinal_and_transverse_speeds_km_per_s": [4.81, 2.57], "at_300_k_w_per_m_k": 0.94, "at_high_temperature_w_per_m_k": 1.0}, "thermodynamics": {"method": "Our harmonic sums over the same r²SCAN+rVV10 modes of our DFT code, at constant volume.", "known_error": "They weren't checked against measurements. They leave out anharmonicity, expansion, the glass transition and the configurational entropy.", "heat_capacity_j_per_g_k": {"100 K": 0.134, "150 K": 0.202, "200 K": 0.257, "250 K": 0.298, "300 K": 0.329, "400 K": 0.368, "500 K": 0.391, "600 K": 0.404}, "vibrational_entropy_at_300_k_j_per_k_and_mole_of_atoms": 19.5, "zero_point_energy_mev_per_atom": 70.0}, "vibrations": {"method": "Our sums over the same harmonic r²SCAN+rVV10 modes and Allen–Feldman diffusivities of our DFT code, with the cells pooled. A participation ratio is 1 where all atoms share a mode's energy equally.", "known_error": "They weren't checked against measurements. In four cells of various glasses, VASP's wavenumbers agreed within about 5 cm⁻¹ (root mean square). So small a cell describes the lowest band poorly, and overstates a localised mode's participation ratio.", "columns": ["per cent of the modes", "their mean diffusivity in mm²/s", "per cent of the conductivity at 300 K", "their mean participation ratio at Γ", "per cent of the infrared intensity at Γ, by the Born charges of every cell"], "by_wavenumber_per_cm": {"0 to 50": [1.7, 0.896, 6.1, 0.2, 0.1], "50 to 100": [7.3, 0.483, 13.9, 0.23, 0.7], "100 to 150": [9.4, 0.374, 13.6, 0.26, 1.7], "150 to 200": [8.6, 0.328, 10.5, 0.34, 3.2], "200 to 250": [7.9, 0.279, 7.9, 0.38, 5.5], "250 to 300": [7.6, 0.286, 7.5, 0.38, 9.9], "300 to 350": [7.4, 0.295, 7.1, 0.37, 12.0], "350 to 400": [6.8, 0.311, 6.4, 0.37, 12.4], "400 to 450": [7.0, 0.305, 6.1, 0.35, 9.4], "450 to 500": [6.8, 0.297, 5.3, 0.33, 10.2], "500 to 550": [6.6, 0.286, 4.5, 0.31, 9.7], "550 to 600": [5.3, 0.293, 3.4, 0.28, 6.4], "600 to 650": [4.5, 0.295, 2.6, 0.29, 6.9], "650 to 700": [3.2, 0.306, 1.7, 0.26, 2.7], "700 to 750": [3.0, 0.317, 1.5, 0.26, 2.4], "750 to 800": [2.9, 0.256, 1.0, 0.21, 2.1], "800 to 850": [2.3, 0.18, 0.5, 0.12, 1.9], "850 to 900": [1.1, 0.168, 0.2, 0.07, 1.8], "900 to 950": [0.5, 0.095, 0.0, 0.04, 0.6], "950 to 1000": [0.1, 0.093, 0.0, 0.04, 0.2]}}, "dielectric_response": {"method": "Perturbation theory in r²SCAN+rVV10 by our DFT code, on a shifted 2×2×2 mesh, with the ions' part from the harmonic modes at Γ. One soft mode can dominate that part in a cell, so these are medians over every cell.", "known_error": "These weren't themselves checked against measurements. In 356 oxide cells both constants were a median 2% above those of a method in VASP, whose static constant erred by about 25% against measured oxides. That one was 1.6 to 1.8 times too high for five of nine films with much La or Zr, and only 0.4 to 0.6 of the four highest measured constants, those of Nb₂O₅, SrTa₂O₆, LaLuO₃ and a bismuth borate.", "electronic_dielectric_constant": 4.61, "static_dielectric_constant": 21.2, "mean_born_charges_e": {"Hf": 5.19, "Nb": 5.76, "O": -2.51, "Ti": 4.75}}, "notes_on_the_results": {"remarks": ["1 of the 6 melts showed Bragg peaks at first, and ended amorphous only when cooled again, faster."]}, "run_times": ["r²SCAN+rVV10 relaxation, perturbation theory with a field and Allen–Feldman sums in our DFT code, 6 runs (97 to 101 atoms): 642 to 756 s each on 16 vCPUs (AMD EPYC)."]}